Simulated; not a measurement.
{"molecule": "RuS2", "what": "How ruthenium disulfide ionises, takes up an electron and breaks into ions, in the gas", "formula": "RuS2", "about": "Each species is calculated as one molecule in vacuum, in its lowest form found. Molecules are chosen to fill series, and some have never been made.", "series": ["The ions of MS2, in the gas", "The ions of RuSₙ, in the gas", "Ions by the loss of S from MS2, in the gas", "Ions by the loss of S from RuSₙ, in the gas"], "method": {"program": "PySCF 2.15.1, with density fitting. Our own code converges most of its orbitals, by direct minimisation, moves the atoms, and does some of its sums in a faster order.", "structures": "Relaxed in ωB97X-D3(BJ) and def2-TZVP (def2-SVP on C and H past 12 atoms), with core potentials beyond Kr, and with diffuse s and p functions for an anion. Differences of its forces gave the harmonic vibrations. Hirshfeld's charges and spins rest on spherical, spin-restricted Hartree–Fock atoms in their ground configurations, with fractional fillings.", "search": "A neutral's shapes, conformers and spins were searched with the learned potential OrbMol-v2, and then with DFT. Each ion was relaxed in its likely spins, first in def2-SVP, from the neutral's structure, from forms that the potential proposed and, with up to 8 atoms, from stretched and bent ones. It's the lowest form that any start reached, even if its bonds changed. Other isomers weren't searched for, and may lie lower.", "energies": "Differences of single points on those structures, with all electrons and scalar relativity (X2C), in x2c-TZVPPall with diffuse s, p and d functions (on H, x2c-TZVPall with a diffuse s). Each electronic state is the lowest found in ωB97X-D3(BJ), and the other methods start from it. Open shells are unrestricted, and so is a singlet where that was found to lower it. The main method is ωB97M-V, whose VV10 term is added after convergence, and B2GP-PLYP is a double hybrid. Each species has the spin that is lowest in ωB97M-V, unless all three other functionals put another lower. PBE0, and r²SCAN more so, tend to spread a hole or an extra electron too widely, which makes such ions too stable. An anion counts only if it holds its electron, in ωB97M-V and at its own structure, since the energy of one that doesn't depends on the basis.", "CCSD(T)": "On BHandHLYP's determinant of the same state, in x2c-QZVPPall with diffuse s to f functions (on H, x2c-TZVPPall with diffuse s and p). The empty orbitals are cut to the natural ones with fillings over about 10⁻⁴, and MP2 adds the rest. The valence is correlated, with the outer core of groups 1 to 12 and the filled d shell of groups 13 and 14. It isn't extrapolated to a complete basis.", "shared_terms": "Every method's value includes the same spin–orbit shift, from two-component X2C with Boettger's screening, in a split-valence basis, with 30% exact and 70% non-collinear Slater exchange, whose spin part is scaled where a transition metal's spin would otherwise change. In tests that scaling itself lowered a state by up to 0.14 eV (2% of an ionisation energy), and which states had it isn't recorded. The shift can also miss much of a degenerate level's lowering, which matters most in small radicals of heavy metals. Adiabatic values and thresholds are for 0 K, with the same unscaled zero-point energies. Vertical ones have none. An affinity is positive where the anion lies below the neutral."}, "checks_against_measurements": ["On 24 measured vertical ionisation energies of transition metals' compounds (d⁰ and d¹⁰ halides and oxides, metallocenes and two carbonyls), ωB97M-V is off by a mean of 0.22 eV (2.3%), which passes the limit of 5% that was set beforehand, as do its trends. It had no case like this one, so this counts as unchecked.", "On 23 measured adiabatic ionisation energies of transition metals' compounds (small oxides, carbonyls, Cp compounds and three monofluorides), ωB97M-V is off by a mean of 0.22 eV (2.9%), which passes the limit of 5% that was set beforehand, as do its trends. It had no case like this one, so this counts as unchecked.", "On 36 measured adiabatic electron affinities of transition metals' compounds (mostly oxides and carbonyls, with only two halides), ωB97M-V is off by a mean of 0.20 eV (9.8%), which passes the limit of 12% that was set beforehand, as do its trends. It had no case like this one, so this counts as unchecked.", "On 14 measured vertical detachment energies (two thirds of them of metal halides' closed-shell anions), ωB97M-V is off by a mean of 0.13 eV (2.7%), but that is too few to judge. It gave no value for 1 more. Its mean signed error is -2.0%, and its largest is 0.22 eV. Its differences between related molecules are 17% off, and 5 of the 5 that are clearly not zero have the right sign. The other methods' mean errors are PBE0-D3(BJ) 11.1% on 14, r²SCAN-D4 15.0% on 14, B2GP-PLYP-D3(BJ) 5.4% on 14, CCSD(T) 1.2% on 14.", "On 16 measured thresholds of dissociative ionisation (of halomethanes, three hydrides and three carbonyls), ωB97M-V is off by a mean of 0.25 eV (2.1%), which passes the limit of 3% that was set beforehand, as do its trends. It had no case like this one, so this counts as unchecked.", "Vertical affinities and the other thresholds have no check of their own."], "check_of_the_search": "120 of these molecules, of up to 25 atoms, were drawn at random and calculated again from other starts, with twice the search. Of 63 main-group ones, 59 kept their ionisation energies and adiabatic affinity within 0.05 eV (about 0.5% of an ionisation energy), and in 1 a value changed by over 0.2 eV or only one search found the ion. Of 57 with a transition metal, 54 kept their ionisation energies and adiabatic affinity within 0.05 eV (about 0.5% of an ionisation energy), and in none a value changed by over 0.2 eV or only one search found the ion.", "check_in_a_second_code": "Psi4 1.11 repeated ωB97M-V's single points for 56 small molecules drawn at random, from its own first guess and with no search for the electronic state. Of 99 adiabatic ionisation energies and affinities, 88 agree within 0.02 eV (about 0.2% of an ionisation energy, or 1% of an affinity), and 9 differ by over 0.1 eV. In 8 of those Psi4's total energies are the higher, as they would be if it stopped in a higher state. The median difference is 0.3 meV. ", "doubts": ["Some of these results are doubtful; see the notes after them."], "ionisation": {"vertical_ionisation_energy": {"eV": {"ωB97M-V": 8.73, "PBE0-D3(BJ)": 8.67, "r²SCAN-D4": 8.55, "B2GP-PLYP-D3(BJ)": 9.42, "CCSD(T)": 8.86}, "agreement": "They agree on its sign, and span 0.87 eV (10% of ωB97M-V's).", "of_which_eV": {"spin–orbit": -0.01}}, "adiabatic_ionisation_energy": {"the_ion_is": "rearranged", "eV": {"ωB97M-V": 7.36, "PBE0-D3(BJ)": 7.69, "r²SCAN-D4": 8.24, "B2GP-PLYP-D3(BJ)": 8.41, "CCSD(T)": 8.19}, "agreement": "They agree on its sign, and span 1.05 eV (14% of ωB97M-V's).", "of_which_eV": {"zero-point": 0.0, "spin–orbit": 0.01}}, "the_ion's_relaxation_from_the_neutral's_structure_in_ωB97M-V_eV": -1.39, "the_orbital_that_is_emptied_in_ωB97M-V": {"percent_on": {"S 3p": 49, "Ru 4d": 36, "Ru 5s": 12}, "rms_radius_Å": 1.9, "without_that_electron_it_is_a": "doublet"}, "notes": ["RuS2⁺ has 1 new S–S contact at a bonding distance (1.92 Å).", "A spectrum is unlikely to show the adiabatic value, since that form is so unlike the neutral, and a barrier may lie between them.", "In the search's def2-SVP, the lowest form with the neutral's bonds is a doublet 1.1 eV higher, which may not be a minimum."]}, "attachment": {"vertical_electron_affinity": {"eV": {"ωB97M-V": 2.47, "PBE0-D3(BJ)": 2.46, "r²SCAN-D4": 2.36, "B2GP-PLYP-D3(BJ)": 2.14, "CCSD(T)": 2.23}, "agreement": "They agree on its sign, and span 0.33 eV (13% of ωB97M-V's).", "of_which_eV": {"spin–orbit": -0.03}}, "adiabatic_electron_affinity": {"eV": {"ωB97M-V": 2.69, "PBE0-D3(BJ)": 2.66, "r²SCAN-D4": 2.57, "B2GP-PLYP-D3(BJ)": 2.3, "CCSD(T)": 2.46}, "agreement": "They agree on its sign, and span 0.39 eV (14% of ωB97M-V's).", "of_which_eV": {"zero-point": 0.01, "spin–orbit": -0.02}}, "anion's_vertical_detachment_energy": {"eV": {"ωB97M-V": 2.93, "PBE0-D3(BJ)": 2.76, "r²SCAN-D4": 2.7, "B2GP-PLYP-D3(BJ)": 2.62, "CCSD(T)": 2.79}, "agreement": "They agree on its sign, and span 0.31 eV (11% of ωB97M-V's).", "of_which_eV": {"spin–orbit": 0.0}}, "the_ion's_relaxation_from_the_neutral's_structure_in_ωB97M-V_eV": -0.2, "the_extra_electron's_orbital_in_the_relaxed_anion_in_ωB97M-V": {"percent_on": {"Ru 4d": 82, "S 3p": 12, "Ru 5s": 4}, "rms_radius_Å": 1.3, "without_that_electron_it_is_a": "quintet"}}, "breaking": {"a_threshold_is": "The least energy that an electron has to bring, for two parts at rest in their lowest forms. An ion can appear later than that, since no barrier or rate of breaking is calculated, and attachment happens only at the molecule's resonances, which aren't calculated either. A negative threshold means that the step gives out energy. To break a bond into neutrals or an ion pair, an electron usually has to excite the molecule first, which can take several eV more than the energy given. Only the breaks that are listed were calculated, and another, such as one within a ligand or the loss of H2 or HX, may need less.", "breaks": [{"parts": [{"species": "RuS", "name": "ruthenium monosulfide", "spins": {"RuS": "quintet", "RuS⁺": "sextet", "RuS⁻": "quartet"}, "in_ωB97M-V_eV": {"adiabatic ionisation energy": 8.34, "adiabatic electron affinity": 1.65}}, {"species": "S", "name": "sulfur atom", "spins": {"S": "triplet", "S⁺": "quartet", "S⁻": "doublet"}, "in_ωB97M-V_eV": {"adiabatic ionisation energy": 10.38, "adiabatic electron affinity": 2.13}}], "thresholds": [{"bond dissociation energy at 0 K": "RuS2 → RuS + S", "eV": {"ωB97M-V": 3.4, "PBE0-D3(BJ)": 3.54, "r²SCAN-D4": 4.0, "B2GP-PLYP-D3(BJ)": 3.95, "CCSD(T)": 3.85}, "agreement": "They agree on its sign, and span 0.60 eV (18% of ωB97M-V's).", "of_which_eV": {"zero-point": -0.05, "spin–orbit": 0.01}}, {"dissociative ionisation": "e⁻ + RuS2 → RuS⁺ + S + 2 e⁻", "eV": {"ωB97M-V": 11.74, "PBE0-D3(BJ)": 11.85, "r²SCAN-D4": 12.36, "B2GP-PLYP-D3(BJ)": 12.37, "CCSD(T)": 12.13}, "agreement": "They agree on its sign, and span 0.63 eV (5% of ωB97M-V's).", "of_which_eV": {"zero-point": -0.05, "spin–orbit": 0.03}, "dissociation_energy_of_RuS2⁺_into_these_in_ωB97M-V_eV": 4.39}, {"dissociative ionisation": "e⁻ + RuS2 → RuS + S⁺ + 2 e⁻", "eV": {"ωB97M-V": 13.78, "PBE0-D3(BJ)": 13.94, "r²SCAN-D4": 14.37, "B2GP-PLYP-D3(BJ)": 14.22, "CCSD(T)": 14.1}, "agreement": "They agree on its sign, and span 0.59 eV (4% of ωB97M-V's).", "of_which_eV": {"zero-point": -0.05, "spin–orbit": 0.01}, "dissociation_energy_of_RuS2⁺_into_these_in_ωB97M-V_eV": 6.43}, {"dissociative attachment": "e⁻ + RuS2 → RuS⁻ + S", "eV": {"ωB97M-V": 1.75, "PBE0-D3(BJ)": 2.03, "r²SCAN-D4": 2.4, "B2GP-PLYP-D3(BJ)": 2.47, "CCSD(T)": 2.13}, "agreement": "They agree on its sign, and span 0.72 eV (41% of ωB97M-V's).", "of_which_eV": {"zero-point": -0.05, "spin–orbit": -0.08}, "dissociation_energy_of_RuS2⁻_into_these_in_ωB97M-V_eV": 4.45}, {"dissociative attachment": "e⁻ + RuS2 → RuS + S⁻", "eV": {"ωB97M-V": 1.27, "PBE0-D3(BJ)": 1.47, "r²SCAN-D4": 1.87, "B2GP-PLYP-D3(BJ)": 1.95, "CCSD(T)": 1.82}, "agreement": "They agree on its sign, and span 0.68 eV (54% of ωB97M-V's).", "of_which_eV": {"zero-point": -0.05, "spin–orbit": -0.01}, "dissociation_energy_of_RuS2⁻_into_these_in_ωB97M-V_eV": 3.97}, {"ion pair": "e⁻ + RuS2 → RuS⁺ + S⁻ + e⁻", "eV": {"ωB97M-V": 9.62, "PBE0-D3(BJ)": 9.78, "r²SCAN-D4": 10.23, "B2GP-PLYP-D3(BJ)": 10.37, "CCSD(T)": 10.11}, "agreement": "They agree on its sign, and span 0.75 eV (8% of ωB97M-V's).", "of_which_eV": {"zero-point": -0.05, "spin–orbit": 0.02}}]}], "notes": ["In ωB97M-V the lowest dissociative ionisation here is e⁻ + RuS2 → RuS⁺ + S + 2 e⁻, at 11.74 eV. It's the lowest in the other methods too.", "In ωB97M-V the lowest dissociative attachment here is e⁻ + RuS2 → RuS + S⁻, at 1.27 eV. It's the lowest in the other methods too."]}, "structures": [{"species": "RuS2", "spin": "triplet", "⟨S²⟩_in_ωB97M-V": 2.01, "spins_relaxed": ["singlet", "triplet", "quintet"], "electronic_energies_of_other_low_spins_over_this_one_eV": {"quintet": {"ωB97M-V": 0.1, "PBE0-D3(BJ)": -0.01, "r²SCAN-D4": 0.05, "B2GP-PLYP-D3(BJ)": 0.2}, "singlet": {"ωB97M-V": 0.14, "PBE0-D3(BJ)": 0.15, "r²SCAN-D4": 0.15, "B2GP-PLYP-D3(BJ)": 0.01, "note": "This is a mixture of spins (⟨S²⟩ is 0.96 in ωB97M-V), so the pure singlet's gap may differ much. It's probably about twice as large."}}, "starts_relaxed": {"by the learned potential": 30, "by DFT": 15}, "in_ωB97X-D3(BJ)": {"parts": [{"part": "Ru", "count": 1, "Hirshfeld_charge_e": 0.33, "Hirshfeld_spin": 1.47}, {"part": "S", "count": 2, "distances_Å": {"Ru–S": 2.022}, "Hirshfeld_charge_e": -0.17, "Hirshfeld_spin": 0.27}], "angles_degrees": {"S–Ru–S": [117]}, "zero_point_energy_eV": 0.081, "harmonic_wavenumbers_cm⁻¹": "136 582 587", "atoms_Å": "Ru 0.000 0.000 0.000; S -0.318 -1.993 0.109; S 1.632 0.730 0.944"}}, {"species": "RuS2⁺", "spin": "doublet", "⟨S²⟩_in_ωB97M-V": 1.51, "spins_relaxed": ["doublet", "quartet"], "starts_relaxed": {"by the learned potential": 36, "by DFT": 10}, "in_ωB97X-D3(BJ)": {"parts": [{"part": "Ru", "count": 1, "Hirshfeld_charge_e": 0.66, "Hirshfeld_spin": 1.91}, {"part": "S", "count": 2, "distances_Å": {"Ru–S": 2.254}, "Hirshfeld_charge_e": 0.17, "Hirshfeld_spin": -0.45}], "angles_degrees": {"S–Ru–S": [50]}, "zero_point_energy_eV": 0.084, "harmonic_wavenumbers_cm⁻¹": "291 356 715", "atoms_Å": "Ru 0.000 0.000 0.000; S 0.765 -1.967 0.791; S 1.854 -0.442 1.202"}}, {"species": "RuS2⁻", "spin": "quartet", "⟨S²⟩_in_ωB97M-V": 3.77, "spins_relaxed": ["doublet", "quartet", "sextet"], "electronic_energies_of_other_low_spins_over_this_one_eV": {"doublet": {"ωB97M-V": 0.04, "PBE0-D3(BJ)": 0.2, "r²SCAN-D4": 0.19, "B2GP-PLYP-D3(BJ)": -0.05}}, "starts_relaxed": {"by the learned potential": 54, "by DFT": 21}, "in_ωB97X-D3(BJ)": {"parts": [{"part": "Ru", "count": 1, "Hirshfeld_charge_e": 0.07, "Hirshfeld_spin": 2.31}, {"part": "S", "count": 2, "distances_Å": {"Ru–S": 2.099}, "Hirshfeld_charge_e": -0.54, "Hirshfeld_spin": 0.35}], "angles_degrees": {"S–Ru–S": [122]}, "zero_point_energy_eV": 0.07, "harmonic_wavenumbers_cm⁻¹": "110 502 514", "atoms_Å": "Ru 0.000 0.000 0.000; S -0.415 -2.056 0.093; S 1.649 0.858 0.976"}}], "notes_on_the_results": {"doubts": ["ωB97M-V is 0.83 eV from CCSD(T) for the adiabatic ionisation energy (and over 0.35 eV for 5 thresholds), so the main value is unsure.", "CCSD(T) is unsure, since its triples move it by 1.04 eV for e⁻ + RuS2 → RuS⁺ + S + 2 e⁻ (and over 0.6 eV for the adiabatic ionisation energy and 5 more thresholds).", "The double hybrid lies 0.69 eV outside the other functionals' range for the vertical ionisation energy. Either side may be wrong, as where one determinant describes a species badly.", "The quintet of RuS2 lies too close to its triplet to be sure of its spin.", "In ωB97M-V, RuS2⁺ is a mixture of spins (⟨S²⟩ is 1.51, against 0.75 for a pure doublet), and no energy is corrected for that.", "The methods disagree on the spin of RuS2⁻: the doublet is lower in B2GP-PLYP-D3(BJ), by up to 0.05 eV. The relaxed RuS2⁻ is taken as the quartet in every method.", "The quartet of RuS⁺ lies too close to its sextet to be sure of its spin.", "In the reference determinant of B2GP-PLYP-D3(BJ), RuS⁻ is a mixture of spins (⟨S²⟩ is 4.08, against 3.75 for a pure quartet), which makes B2GP-PLYP-D3(BJ) less sure.", "In the reference determinant of CCSD(T), RuS2⁺ at the neutral's structure is a mixture of spins (⟨S²⟩ is 1.91, against 0.75 for a pure doublet), which makes CCSD(T) and B2GP-PLYP-D3(BJ) less sure.", "In B2GP-PLYP-D3(BJ), RuS2⁺ at the neutral's structure slid away from the electronic state that it started in."]}, "run_times": ["search over shapes, conformers and spins, with the learned potential OrbMol-v2, 2 runs (2 to 3 atoms): 11 to 13 s each on 4 vCPUs (AMD EPYC, Intel Xeon).", "ωB97X-D3(BJ) relaxations of a neutral species, with its vibrations, and its single points in four functionals and with spin–orbit coupling, and its ions at that structure, its Hartree–Fock orbitals and its dipole in small fields, in PySCF, 3 runs (1 to 3 atoms): 23 to 1,168 s each on 4 vCPUs (AMD EPYC).", "CCSD(T) in a quadruple-zeta basis, in PySCF, 9 runs (2 to 3 atoms): 67 to 735 s each on 8 vCPUs (AMD EPYC, Intel Xeon).", "search over the ions' shapes, conformers and spins, with the learned potential OrbMol-v2 (3 atoms): 27 s on 4 vCPUs (AMD EPYC).", "ωB97X-D3(BJ) relaxations of a cation, with its vibrations, and its single points in four functionals and with spin–orbit coupling, in PySCF, 3 runs (1 to 3 atoms): 10 to 324 s each on 4 vCPUs (AMD EPYC, Intel Xeon).", "ωB97X-D3(BJ) relaxations of an anion, with its vibrations, and its single points in four functionals and with spin–orbit coupling, in PySCF, 3 runs (1 to 3 atoms): 16 to 719 s each on 4 vCPUs (AMD EPYC, Intel Xeon).", "CCSD(T) in a quadruple-zeta basis, in PySCF, 3 runs (1 atoms): 6 to 7 s each on 4 vCPUs (AMD EPYC)."]}